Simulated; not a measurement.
{"formula": "SrBiGaS4", "space_group": "P2_1/m", "property": "band gap", "method": {"name": "HSE06, without phonons or spin–orbit coupling, but for the values that name the coupling", "program": "dft", "known_error": "In our tests on 56 compounds of Tl, Pb or Bi, HSE06 without spin–orbit coupling missed the measured gap by 0.5 eV on average, and was usually too wide."}, "notes": ["HSE06's band edges were sought on its k-mesh, at points where the ground state's bands lie at or near their edges, and where its own levels pointed to a narrower gap. So a place that symmetry doesn't fix is usually taken from those bands, and is only rough.", "The change that spin–orbit coupling makes to the gap is from HSE06 made self-consistent with it.", "In our tests on 16 gaps under 4 eV, HSE06 with the coupling was 0.2 eV narrower than measured on average, and it can be 1 eV narrower in an ionic crystal.", "Coordinates of k are in the reciprocal axes of the conventional cell."], "structure": {"cell": {"a": 6.602, "b": 6.72, "c": 8.05, "beta": 107.81}, "sites": [["Sr", "2e", 0.2434, 0.25, 0.4404], ["Bi", "2e", 0.2709, 0.25, 0.9556], ["Ga", "2e", 0.7296, 0.25, 0.8096], ["S", "2e", 0.938, 0.25, 0.6359], ["S", "2e", 0.942, 0.25, 0.0891], ["S", "4f", 0.4993, 0.0079, 0.2433]], "relaxed_in": "r²SCAN+rVV10", "starting_structure": "a calculated one from the Alexandria database"}, "values": {"band_gap_eV": 2.43, "gap_type": "indirect", "valence_top_at": "Γ", "conduction_bottom_at": "near k = (0.42, 0.36, 0.03)", "least_direct_gap_eV": 2.58, "least_direct_gap_at": "near k = (0.02, 0.31, −0.51)", "band_gap_with_spin_orbit_eV": 2.03, "least_direct_gap_with_spin_orbit_eV": 2.15}, "ground_state": {"method": "r²SCAN+rVV10", "program": "dft", "energy_above_hull_meV_per_atom": 80, "band_gap_eV": 1.93, "band_gap_with_spin_orbit_eV": 1.55, "magnetic_order": "none"}, "run_times": {"this_property": ["HSE06 single point with band energies, 2 runs (14 atoms): 17 s (12 k-points, bands at 2 k-points) and 28 s (24 k-points, bands at 7 k-points) on 16 vCPUs (AMD EPYC).", "HSE06+SOC single point with band energies (14 atoms, 12 k-points, bands at 2 k-points): 96 s on 16 vCPUs (AMD EPYC).", "Together these used 38 vCPU-minutes."]}}